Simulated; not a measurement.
{"formula": "V2Rh3Pd3", "space_group": "Pmmm", "property": "relaxed structure and formation energy", "method": {"name": "r²SCAN", "program": "dft", "known_error": "On magnetic metals in our tests, it missed measured formation enthalpies by 0.08 eV per atom and volumes by 2% on average. Its competing phases and elements may have used any of our builds. Put on one zero, their energies agreed within 0.13 meV per atom in nine of ten, but about one magnetic run in fifty ended in another state."}, "notes": ["A learned potential took the relaxation's first steps, and DFT finished it. No distortion of lower symmetry was looked for, except any that an order of spins or orbitals brings, so the crystal may be unstable against one.", "The hull is built from a list of measured and predicted phases of these elements, in the same method. Most of those were relaxed by a learned potential and then loosely by DFT, which in a few left the potential's cell as it was.", "In our tests the cohesive energies of 22 transition metals missed by 0.4 eV per atom on average, and a compound carries its elements' errors in proportion.", "The states at the Fermi level are averaged over about 0.1 eV.", "A label such as Rh1 counts that element's sites, in the structure's order.", "The formation energy is relative to bcc V, fcc Rh and fcc Pd (ferromagnetic in r²SCAN, unlike the real metal; the moments lower that metal by about 10 meV per Pd atom).", "Our list of phases has no other structure of this formula, so none was compared.", "r²SCAN can give a metal moments that are too large, or that the real one lacks, and can choose the wrong order."], "values": {"formation_energy_eV_per_atom": -0.275, "energy_above_hull_meV_per_atom": 76, "cohesive_energy_eV_per_atom": 5.02, "band_gap_eV": 0.0, "states_at_fermi_level_per_eV_per_atom": 0.93, "unenhanced_sommerfeld_coefficient_mJ_per_K2_per_mol_of_atoms": 2.18, "density_g_per_cm3": 10.83, "volume_Å3_per_atom": 13.99, "magnetic_order": "ferrimagnetic", "kind_of_order_is_decided_in_this_method": true, "net_moment_μB_per_formula_unit": 0.25, "dimensions_of_bonding": 3, "is_polar": false, "nearest_neighbours_Å": {"V–Rh": 2.65, "Rh–Pd": 2.67, "Pd–Pd": 2.69}, "neighbours": {"V": "6 Rh (2 at 2.65, 2 at 2.68 and 2 at 2.71 Å) and 6 Pd at 2.73 Å [cuboctahedron]", "Rh1": "4 V at 2.65 Å, 4 Pd at 2.70 Å and 4 Rh at 2.73 Å [cuboctahedron]", "Rh2": "4 V at 2.71 Å and 8 Pd (4 at 2.71 and 4 at 2.73 Å) [cuboctahedron]", "Rh3": "4 Pd at 2.67 Å, 4 V at 2.68 Å and 4 Rh at 2.73 Å [cuboctahedron]", "Pd1": "4 Pd at 2.69 Å, 4 Rh at 2.73 Å and 4 V at 2.73 Å [cuboctahedron]", "Pd2": "6 Rh (2 at 2.67, 2 at 2.70 and 2 at 2.71 Å), 2 Pd at 2.69 Å and 4 V at 2.73 Å [cuboctahedron]"}, "shortest_distances_of_other_pairs_Å": {"V–V": 3.67}, "lowest_mixture_of_other_formulas": [{"formula": "VPd3", "space_group": "I4/mmm", "share_of_atoms": 0.5, "formation_energy_eV_per_atom": -0.278, "structure_is_from": "the Materials Project"}, {"formula": "VRh3", "space_group": "P6_3/mmc", "share_of_atoms": 0.5, "formation_energy_eV_per_atom": -0.424, "structure_is_from": "the Materials Project"}], "energy_above_that_mixture_meV_per_atom": 76}, "structure": {"cell": {"a": 3.827, "b": 3.895, "c": 7.508}, "sites": [["V", "2q", 0, 0, 0.2446], ["Rh", "1b", 0.5, 0, 0], ["Rh", "1d", 0.5, 0, 0.5], ["Rh", "1e", 0, 0.5, 0], ["Pd", "1g", 0, 0.5, 0.5], ["Pd", "2t", 0.5, 0.5, 0.2484]], "relaxed_in": "r²SCAN", "before_relaxation": {"source": "a calculated one from the Alexandria database", "space_group": "Pmmm", "cell": {"a": 3.85, "b": 3.916, "c": 7.57}, "sites": [["V", "2q", 0, 0, 0.2439], ["Rh", "1b", 0.5, 0, 0], ["Rh", "1d", 0.5, 0, 0.5], ["Rh", "1e", 0, 0.5, 0], ["Pd", "1g", 0, 0.5, 0.5], ["Pd", "2t", 0.5, 0.5, 0.2481]]}}, "notes_on_the_results": {"notes": ["The VRh₃ in the mixture lies 9 meV per atom below a measured form, which is in space group Pm-3m (COD 1523066)."]}, "run_times": {"relaxation_and_ground_state": ["The learned potential PET-OMat, first guess at the structure, which DFT may not use (8 atoms): 9 s on 4 vCPUs (AMD EPYC).", "r²SCAN single point (8 atoms, 72 k-points, spin-polarised): 49 s on 4 vCPUs (Intel Xeon).", "r²SCAN relaxation, 2 runs (spin-polarised): 10 s (8 atoms, 392 k-points, 4 steps) and 26 s (16 atoms, 192 k-points, 5 steps) on 16 vCPUs (AMD EPYC).", "r²SCAN single point, 15 runs (8 atoms, light settings): from 11 s (392 k-points) to 75 s (392 k-points, spin-polarised) on 4 vCPUs, summing to 8.1 min.", "r²SCAN single point, 19 runs (spin-polarised): from 12 s to 2.0 min (both of those: 16 atoms, 192 k-points, light settings) on 16 vCPUs, summing to 13 min.", "r²SCAN single point with band energies (8 atoms, 800 k-points, bands at 304 k-points, spin-polarised): 30 s on 16 vCPUs (Intel Xeon).", "Together these used 4.5 vCPU-hours."]}}